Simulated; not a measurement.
{"formula": "Rh4PdB2", "space_group": "Ima2", "property": "magnetic ground state among collinear orders", "method": {"name": "r²SCAN", "program": "dft", "known_error": "On metals with no moment on V to Ni or in an f shell in our tests, it told rightly whether a magnet has a net moment or is an antiferromagnet in 4 of 7, gave moments to 7 of 18 that have no magnetic order, and made weak magnets' moments several times too large. Its competing phases and elements may have used any of our builds. Put on one zero, their energies agreed within 0.13 meV per atom in nine of ten, but about one magnetic run in fifty ended in another state."}, "notes": ["The moments are spins alone, and a site's is that within a sphere whose radius is about 0.4 of its atom's shortest bond.", "A label such as Rh1 counts that element's sites, in the structure's order."], "caution": "Some of these results are doubtful; see the notes after them.", "values": {"magnetic_order": "ferromagnetic", "kind_of_order_is_decided_in_this_method": false, "net_moment_μB_per_formula_unit": 0.49, "magnetisation_T": 0.067, "site_moments_μB": {"Rh1": 0.14, "Rh2": 0.05, "Rh3": 0.12, "Pd": 0.03}, "spin_polarisation_at_fermi_level_percent": -9, "list_of_orders": [{"order": "parallel spins", "energy_meV_per_magnetic_atom": 0}, {"order": "no moments", "energy_meV_per_magnetic_atom": 0.2}]}, "structure": {"cell": {"a": 5.631, "b": 12.555, "c": 4.817}, "sites": [["Rh", "4b", 0.25, 0.003, 0], ["Rh", "4b", 0.25, 0.6075, 0.0005], ["Rh", "8c", 0.013, 0.1871, 0.0043], ["Pd", "4b", 0.25, 0.1139, 0.5121], ["B", "4a", 0, 0, 0.3208], ["B", "4b", 0.25, 0.7488, 0.2553]], "relaxed_in": "r²SCAN", "starting_structure": "a calculated one from the Alexandria database"}, "ground_state": {"method": "r²SCAN", "program": "dft", "energy_above_hull_meV_per_atom": 99}, "notes_on_the_results": {"notes": ["By their coarse meshes of k-points, the list's energies can be several meV off.", "The polarisation is averaged over about 0.1 eV, and is negative since it favours the minority spin.", "The magnetic order is undecided, since the lowest states are too close to rank with confidence. One of them has no moments, and the values are for another. DFT often gives a metal weak moments that the real one lacks, so this one's may not be real.", "This is the lowest state found from 11 collinear starts. The list's distances and energies, per magnetic atom, are from rougher runs with fewer k-points, on the structure relaxed from parallel spins. With the full k-points, and relaxed only where that promised a gain, the best other state lies 0.5 meV per magnetic atom higher. The atoms that count as magnetic here are 3/4 of the Rh."]}}